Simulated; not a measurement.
{"formula": "TaAlB4", "space_group": "Immm", "property": "electric field gradients and quadrupole couplings", "method": {"name": "r²SCAN", "program": "dft", "known_error": "In our tests on 74 crystals, 83 quadrupole couplings of various elements lay typically 10% from the measured ones, and within 25% four times in five, though small ones can be far off."}, "notes": ["The gradients are for atoms at rest. Vzz is the tensor's principal value of largest size. A coupling is the size of eQVzz/h, for the isotope's tabulated quadrupole moment Q (Stone, IAEA, INDC(NDS)-0833, 2021).", "Spin–orbit coupling is left out, which can move the gradients at and beside Ta. In our tests it moved some heavy elements' by next to nothing, and Bi's in Bi₂Se₃ by over half."], "caution": "Some of these results are doubtful; see the notes after them.", "values": {"sites": {"Ta": {"Vzz_1e21_V_per_m2": null}, "Al": {"Vzz_1e21_V_per_m2": 1.42, "asymmetry": 0.63, "Vzz_axis": "along c", "isotope": "27Al", "quadrupole_coupling_size_MHz": 5.04, "highest_NQR_line_MHz": 1.42}, "B": {"Vzz_1e21_V_per_m2": 0.84, "asymmetry": 0.34, "isotope": "11B", "quadrupole_coupling_size_MHz": 0.829, "highest_NQR_line_MHz": 0.422}}}, "structure": {"cell": {"a": 2.988, "b": 5.181, "c": 6.859}, "sites": [["Ta", "2a", 0, 0, 0], ["Al", "2c", 0.5, 0.5, 0], ["B", "8l", 0, 0.3351, 0.2447]], "relaxed_in": "r²SCAN", "starting_structure": "a calculated one from the Alexandria database"}, "ground_state": {"method": "r²SCAN", "program": "dft", "energy_above_hull_meV_per_atom": 58, "magnetic_order": "none"}, "notes_on_the_results": {"notes": ["In 10²¹ V/m², Vzz comes out as −0.32 (asymmetry 0.26) at Ta. That isn't given as a value, since it changes much with the k-points.", "By Löwdin's projections, Al's p orbital along the axis of Vzz holds 0.40 electrons, and the two across it 0.51 each on average. These counts move charge from anions to cations, so they compare only between sites with like neighbours, and to about 0.03 electron. In our tests an imbalance of under 0.2 electron followed the gradient poorly.", "At B, a coarser mesh of k-points may change the gradient by up to a quarter, or by 0.04 × 10²¹ V/m² where it is small.", "The remaining notes are on the crystal's structure and ground state.", "Another structure of this formula, one from OQMD in space group P6/mmm, lies 12 meV per atom below the crystal."]}, "run_times": {"this_property": ["r²SCAN single point with electric field gradients (6 atoms, 7,776 k-points): 8 s on 16 vCPUs (AMD EPYC).", "r²SCAN single point with electric field gradients (6 atoms, 3,456 k-points): 11 s on 4 vCPUs (AMD EPYC).", "r²SCAN single point (6 atoms, 1,728 k-points): 9 s on 4 vCPUs (AMD EPYC).", "Together these used 3.5 vCPU-minutes."]}}